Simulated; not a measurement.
{"formula": "Tl6CdF8", "space_group": "R-3", "property": "spin–orbit splittings at the band edges", "method": {"name": "r²SCAN with spin–orbit coupling", "program": "dft", "known_error": "In our tests on 11 semiconductors with no atom heavier than tellurium, r²SCAN's split-off energies were typically 5% under the measured ones (in Carrier and Wei, arXiv:cond-mat/0403409), while its gaps are usually too narrow, and its spin splittings have had only one test against measurement (Sakano et al., arXiv:1205.3005)."}, "notes": ["The bands, and so the gap, were made self-consistent with spin–orbit coupling, with no atom moved.", "The crystal has an inversion, which with time reversal keeps every level twofold, so no band's spins are split.", "Coordinates of k are in the reciprocal axes of the conventional cell.", "The remaining notes are on the crystal's structure and ground state.", "Without spin–orbit coupling, the gap in r²SCAN of a halide of Tl or Pb is typically about 10% too narrow.", "With spin–orbit coupling a gap in r²SCAN is usually too narrow, so it needn't be nearer the real one than the gap without."], "structure": {"cell": {"a": 8.475, "c": 15.379}, "sites": [["Tl", "18f", 0.0452, 0.3045, 0.241], ["Cd", "3a", 0, 0, 0], ["F", "6c", 0, 0, 0.2672], ["F", "18f", 0.0395, 0.8016, 0.9194]], "relaxed_in": "r²SCAN", "starting_structure": "a calculated one from the Alexandria database"}, "values": {"r²SCAN_gap_without_the_coupling_eV": 3.62, "r²SCAN_gap_with_the_coupling_eV": 3.44, "valence_top_at": "near k = (0.46, 0.08, 0.13)", "conduction_bottom_at": "near k = (0.48, 0.15, 0.15)", "valence_spin_splitting_meV": 0, "valence_spin_splitting_coefficient_α_eV_Å": 0, "conduction_spin_splitting_meV": 0, "conduction_spin_splitting_coefficient_α_eV_Å": 0}, "ground_state": {"method": "r²SCAN", "program": "dft", "energy_above_hull_meV_per_atom": 33, "magnetic_order": "none"}, "notes_on_the_results": {"notes": ["Without the coupling, neither edge is a threefold level that lies clear of the other bands, so no split-off energy is given."]}, "run_times": {"this_property": ["r²SCAN+SOC single point with band energies (15 atoms, 32 k-points, with a search for the band edges over many further k-points): 7 s on 16 vCPUs (AMD EPYC)."]}}